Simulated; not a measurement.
{"material": "amorphous SiO₂/largely crystalline HfO₂ with an oxide layer of 75% Sr and 25% Pr", "family": "dipole layers between amorphous silica and largely crystalline hafnia", "design": {"dopant": "Sr", "codopant": "Pr", "share": 25}, "added_cations_1e14_per_cm2": {"Pr": 1.81, "Sr": 5.44}, "method": "Learned potentials made this structure. NEP89 quenched the two films, and PET-MAD relaxed them, and then, with every mass set to 25 u, melted the middle of the stack at 5000 K, held it at 3200 K for 4.5 ps, cooled it to 1400 K in 9 ps and then to 100 K, and relaxed it. r²SCAN in our DFT code at 500 eV (PAW, Γ point, dipole correction) then relaxed it for up to 12 steps, towards 0.12 eV/Å. Atoms tagged 0 stayed where the potentials put them, and those tagged 2 moved as one body. The undoped stacks' and crystalline oxides' values were calculated beforehand in our DFT code, with the same PAW files. A threshold shift is the vacuum step of a blank, which is the same stack with a layer of HfO₂, less this stack's. The learned potential is poor for open 4f shells, so it melted La in place of Pr, and only the DFT relaxation tells the two apart. There Pr is trivalent, with its 4f electrons held in the core, so their levels are left out of the gap.", "check_against_measurements": "This method missed its check: for six elements, differences between mean shifts were 0.32 V off, where 0.25 was allowed and predicting no change gives 0.44. That supports a large change's direction, and not its size. The other quantities are unchecked. No measured shift was compared for Pr. Measured with Sr alone, in other stacks: the most negative of five caps of unknown dose (Kirsch et al., Applied Physics Letters, 2008), whose shifts were 0.25 to 0.6 V in size (Sivasubramani et al., VLSI Symposium 2007).", "limits": "There is no silicon channel, gate metal or fixed charge, and the layer was put at the interface by hand. The potentials have no explicit long-range electrostatics. PET-MAD's energies favour large dipoles more than r²SCAN's do, so it probably exaggerates differences between layers. The slab's free faces can set its gap. The melt's height is fixed by an assumed volume for each oxide, which the added thickness mostly repeats.", "note": "This is one small glass. Its step scatters from glass to glass by 0.6 to 1.2 V, depending on the layer, so only the mean of many is a prediction. A state's shares are as our DFT code divides it among the atoms, and another division would give other shares.", "caution": "Some of these results are doubtful; see the notes after them.", "zero_of_the_shifts": "The blank only adds HfO₂ to HfO₂, which should shift nothing, yet its vacuum step lies 0.26 ± 0.05 V from that of the stack with no layer, for an unknown cause. So the zero of these shifts is unsure by about that much, and those from the blank were mostly more negative than the measured ones.", "threshold_shift_of_all_cells_V": {"mean": -0.888, "standard_error": 0.077, "cells": 127, "mean_from_the_stack_with_no_layer": -0.621}, "r2SCAN": {"vacuum_step_hafnia_less_silica_eV": -0.843, "slab_gap_eV": 4.265, "highest_filled_state_shares": {"Si": 0.0, "O": 0.94, "Hf": 0.02, "Sr": 0.03, "Pr": 0.01}, "lowest_empty_state_shares": {"Si": 0.16, "O": 0.67, "Hf": 0.05, "Sr": 0.1, "Pr": 0.04}, "threshold_shift_V": -1.089, "largest_force_left_eV_per_angstrom": 1.131, "dopants": {"Pr": {"effective_coordination_number": 5.97, "oxygen_bond_angstrom": 2.42, "share_of_its_oxygens_on_Si": 0.46, "share_of_its_oxygens_on_Hf": 0.62}, "Sr": {"effective_coordination_number": 5.48, "oxygen_bond_angstrom": 2.563, "share_of_its_oxygens_on_Si": 0.52, "share_of_its_oxygens_on_Hf": 0.55}}, "Si_O_Si_bridges": 41, "oxygens_on_one_Si": 14, "O_O_bonds": 0}, "structure_from_the_learned_potentials": {"cell_angstrom": [10.5, 10.5, 29.0], "elements": "Si O O O O Si Si O O O Si O Si O O Si Si O Si Si O O O O O O O Si O O Si O O O O O O O Si O Si Si O O Si O Si O O O O Si O O O O Si O O O Si O O Si O O Si O O Si Si Si O Hf Hf O O O O O O O O Hf O Hf O O O O O Hf O Hf O Hf O O O O O Hf Hf O O Hf Hf O O O O O Hf Hf O O O O Hf Hf O O O O Hf Hf O O O O Hf Hf O O Hf Hf O Hf Hf O O O Hf O O O O Sr O Sr Sr O O O Pr Pr O Sr O Sr Sr", "tags": "00000101101101110010101010110010110000110110010101101101111000011010010022122212111111222121212112212111221211122211112212211211122222211221221111111111111111111", "positions_angstrom": [[2.89, 8.423, 5.72], [7.888, 6.806, 6.068], [8.286, 2.009, 7.047], [9.665, 8.575, 5.572], [4.387, 8.602, 5.145], [6.867, 6.74, 13.683], [6.776, 9.222, 8.602], [4.029, 3.076, 9.914], [2.523, 4.221, 14.553], [8.072, 8.752, 7.738], [9.357, 2.143, 15.371], [9.454, 3.577, 9.768], [1.938, 3.24, 6.787], [7.206, 0.041, 9.4], [10.137, 9.498, 15.424], [9.044, 5.157, 9.774], [1.843, 8.073, 8.261], [3.144, 2.26, 6.308], [9.592, 9.96, 16.864], [1.388, 6.0, 6.262], [6.374, 2.149, 10.488], [4.971, 0.527, 5.555], [5.048, 3.073, 16.126], [1.742, 9.541, 5.363], [0.562, 4.549, 12.806], [8.966, 5.626, 8.257], [0.204, 9.606, 18.049], [0.891, 4.326, 14.416], [0.643, 9.047, 7.72], [0.4, 2.81, 6.483], [10.154, 2.12, 9.947], [2.182, 4.626, 6.024], [0.588, 9.283, 12.163], [8.2, 7.095, 14.498], [7.006, 9.18, 5.31], [5.868, 2.868, 5.999], [1.496, 6.551, 7.794], [10.315, 5.756, 5.964], [1.789, 8.446, 11.493], [5.11, 6.187, 10.996], [8.16, 8.385, 6.144], [7.433, 0.904, 10.748], [7.121, 7.444, 12.18], [10.125, 0.452, 6.092], [8.85, 5.644, 6.633], [1.222, 2.309, 10.515], [0.329, 9.528, 6.182], [1.883, 8.237, 9.858], [4.987, 1.571, 8.059], [0.245, 2.833, 14.778], [1.674, 6.859, 12.105], [9.874, 1.693, 7.064], [8.699, 1.292, 14.205], [7.016, 0.154, 12.095], [2.157, 7.042, 5.285], [3.214, 8.988, 11.994], [6.532, 6.787, 10.746], [10.256, 5.869, 10.603], [9.044, 1.319, 10.852], [5.635, 9.435, 7.475], [4.702, 1.822, 6.466], [6.578, 3.609, 8.361], [3.113, 8.473, 7.337], [0.983, 5.483, 11.562], [9.558, 1.162, 16.758], [1.97, 3.516, 8.372], [2.406, 3.351, 9.905], [10.328, 1.296, 8.549], [8.047, 4.34, 6.169], [5.482, 2.645, 9.21], [7.188, 3.207, 6.891], [5.518, 9.542, 5.862], [3.527, 2.246, 22.028], [0.027, 0.776, 23.421], [5.145, 7.981, 16.293], [7.023, 2.246, 22.032], [5.272, 4.733, 23.797], [5.278, 7.174, 23.848], [4.153, 6.759, 19.717], [5.279, 9.983, 23.794], [1.695, 1.086, 19.499], [6.755, 1.345, 18.592], [1.606, 8.749, 20.128], [3.648, 8.605, 19.505], [3.769, 6.505, 15.687], [1.896, 2.206, 17.9], [0.024, 4.774, 21.84], [0.021, 7.497, 22.035], [0.032, 10.025, 21.836], [8.948, 8.75, 20.124], [1.78, 9.98, 23.791], [3.729, 4.599, 16.225], [3.524, 4.774, 21.842], [3.318, 4.942, 19.595], [0.025, 2.248, 22.034], [0.044, 4.509, 19.748], [8.982, 0.856, 19.61], [3.525, 7.495, 22.038], [8.773, 4.733, 23.796], [10.478, 3.229, 18.146], [7.029, 7.493, 22.029], [4.01, 0.699, 15.91], [10.458, 7.52, 19.108], [4.523, 1.31, 14.073], [1.779, 1.922, 23.844], [3.528, 0.776, 23.419], [5.447, 2.915, 18.266], [8.771, 7.178, 23.855], [3.903, 1.587, 17.931], [4.934, 3.593, 20.11], [8.883, 3.415, 20.201], [3.531, 10.02, 21.837], [7.025, 6.027, 23.424], [8.773, 3.363, 22.323], [9.193, 5.996, 19.303], [3.606, 8.626, 17.589], [6.33, 5.223, 13.751], [4.704, 4.902, 18.016], [7.024, 0.778, 23.423], [8.775, 8.613, 22.32], [5.569, 9.1, 19.916], [1.773, 4.73, 23.796], [8.779, 9.986, 23.788], [10.247, 7.236, 17.236], [8.554, 2.517, 18.373], [1.774, 8.611, 22.32], [8.164, 9.573, 17.56], [2.023, 1.329, 16.163], [2.426, 4.144, 17.662], [5.273, 1.926, 23.85], [5.274, 3.366, 22.322], [5.278, 8.611, 22.321], [1.769, 7.172, 23.85], [7.026, 10.023, 21.839], [0.02, 6.026, 23.426], [7.38, 10.031, 19.365], [1.836, 3.605, 20.21], [1.776, 3.364, 22.32], [3.522, 6.025, 23.427], [1.395, 6.098, 19.438], [8.773, 1.926, 23.85], [7.026, 4.771, 21.841], [0.236, 10.476, 19.892], [7.214, 3.962, 18.176], [6.576, 7.043, 17.186], [0.282, 5.515, 15.269], [6.492, 8.039, 9.679], [1.572, 7.831, 15.808], [3.098, 9.655, 14.904], [6.65, 5.939, 19.557], [8.865, 9.304, 13.275], [5.566, 9.922, 15.976], [7.654, 5.621, 10.426], [2.208, 4.699, 10.797], [8.625, 5.843, 16.441], [4.97, 9.758, 13.129], [8.417, 3.277, 16.03], [6.542, 2.762, 14.151], [5.62, 7.705, 14.225], [1.367, 0.549, 13.87], [3.94, 5.921, 12.919]]}, "structure_after_r2SCAN": {"cell_angstrom": [10.5, 10.5, 29.0], "elements": "Si O O O O Si Si O O O Si O Si O O Si Si O Si Si O O O O O O O Si O O Si O O O O O O O Si O Si Si O O Si O Si O O O O Si O O O O Si O O O Si O O Si O O Si O O Si Si Si O Hf Hf O O O O O O O O Hf O Hf O O O O O Hf O Hf O Hf O O O O O Hf Hf O O Hf Hf O O O O O Hf Hf O O O O Hf Hf O O O O Hf Hf O O O O Hf Hf O O Hf Hf O Hf Hf O O O Hf O O O O Sr O Sr Sr O O O Pr Pr O Sr O Sr Sr", "tags": "00000101101101110010101010110010110000110110010101101101111000011010010022122212111111222121212112212111221211122211112212211211122222211221221111111111111111111", "positions_angstrom": [[2.89, 8.423, 5.72], [7.888, 6.806, 6.068], [8.286, 2.009, 7.047], [9.665, 8.575, 5.572], [4.387, 8.602, 5.145], [6.822, 6.824, 13.614], [6.776, 9.222, 8.602], [4.029, 3.028, 9.93], [2.855, 4.716, 14.315], [8.072, 8.752, 7.738], [9.687, 2.505, 15.116], [9.524, 3.575, 9.75], [1.938, 3.24, 6.787], [7.177, 0.006, 9.454], [10.418, 9.872, 15.174], [9.092, 5.137, 9.754], [1.843, 8.073, 8.261], [3.144, 2.26, 6.308], [9.944, 10.362, 16.624], [1.388, 6.0, 6.262], [6.4, 2.162, 10.475], [4.971, 0.527, 5.555], [5.482, 3.352, 15.919], [1.742, 9.541, 5.363], [0.688, 4.594, 12.709], [8.966, 5.626, 8.257], [0.62, 10.038, 17.736], [1.217, 4.601, 14.278], [0.643, 9.047, 7.72], [0.4, 2.81, 6.483], [10.206, 2.12, 9.947], [2.182, 4.626, 6.024], [0.921, 9.497, 12.185], [8.352, 6.963, 14.091], [7.006, 9.18, 5.31], [5.868, 2.868, 5.999], [1.496, 6.551, 7.794], [10.315, 5.756, 5.964], [1.96, 8.498, 11.48], [5.104, 5.868, 10.463], [8.16, 8.385, 6.144], [7.469, 0.934, 10.743], [6.692, 7.193, 12.018], [10.125, 0.452, 6.092], [8.85, 5.644, 6.633], [1.264, 2.329, 10.524], [0.329, 9.528, 6.182], [1.943, 8.296, 9.842], [4.987, 1.571, 8.059], [0.671, 3.11, 14.722], [1.638, 6.933, 12.05], [9.874, 1.693, 7.064], [9.096, 1.617, 13.94], [7.118, 0.241, 12.132], [2.157, 7.042, 5.285], [3.495, 8.68, 11.949], [6.466, 6.601, 10.497], [10.283, 5.911, 10.531], [9.079, 1.318, 10.82], [5.635, 9.435, 7.475], [4.702, 1.822, 6.466], [6.578, 3.609, 8.361], [3.113, 8.473, 7.337], [1.021, 5.548, 11.472], [9.868, 1.558, 16.515], [1.97, 3.516, 8.372], [2.431, 3.376, 9.894], [10.328, 1.296, 8.549], [8.047, 4.34, 6.169], [5.485, 2.658, 9.208], [7.188, 3.207, 6.891], [5.518, 9.542, 5.862], [4.072, 2.773, 21.7], [0.571, 1.303, 23.094], [5.562, 8.472, 16.182], [7.568, 2.772, 21.705], [5.817, 5.26, 23.47], [5.823, 7.701, 23.521], [4.533, 7.385, 19.146], [5.824, 10.51, 23.466], [2.116, 1.604, 19.279], [7.228, 1.803, 18.349], [2.11, 9.248, 19.802], [4.142, 9.27, 19.272], [4.104, 7.074, 15.756], [2.406, 2.759, 17.716], [0.569, 5.3, 21.513], [0.566, 8.024, 21.708], [0.577, 10.552, 21.509], [9.464, 9.235, 19.831], [2.324, 10.507, 23.464], [4.365, 5.099, 15.808], [4.069, 5.301, 21.515], [3.819, 5.501, 19.15], [0.57, 2.775, 21.707], [0.544, 5.016, 19.424], [9.453, 1.326, 19.376], [4.07, 8.022, 21.711], [9.318, 5.26, 23.469], [10.932, 3.74, 17.818], [7.574, 8.02, 21.702], [4.337, 0.992, 15.862], [10.916, 7.987, 18.711], [4.575, 1.624, 13.912], [2.324, 2.448, 23.517], [4.072, 1.302, 23.092], [5.933, 3.371, 17.981], [9.316, 7.704, 23.528], [4.357, 2.061, 17.812], [5.466, 4.192, 19.789], [9.408, 3.904, 19.908], [4.076, 10.546, 21.51], [7.57, 6.554, 23.097], [9.318, 3.89, 21.996], [9.657, 6.472, 18.979], [4.325, 9.68, 17.4], [5.962, 5.451, 13.993], [5.263, 5.359, 17.632], [7.569, 1.305, 23.096], [9.319, 9.14, 21.993], [6.098, 9.521, 19.756], [2.317, 5.256, 23.469], [9.324, 10.513, 23.461], [10.608, 7.686, 16.861], [9.044, 2.96, 18.142], [2.319, 9.138, 21.993], [8.535, 9.981, 17.346], [2.41, 1.684, 16.1], [3.004, 4.638, 17.274], [5.818, 2.453, 23.523], [5.819, 3.892, 21.995], [5.823, 9.138, 21.994], [2.314, 7.699, 23.523], [7.57, 10.55, 21.512], [0.565, 6.552, 23.099], [7.856, 10.499, 19.136], [2.373, 4.136, 19.831], [2.321, 3.89, 21.993], [4.067, 6.552, 23.1], [1.859, 6.587, 19.022], [9.318, 2.453, 23.522], [7.571, 5.298, 21.514], [0.709, 10.924, 19.56], [7.743, 4.432, 17.884], [7.057, 7.497, 16.913], [0.559, 5.804, 15.049], [6.506, 7.952, 9.57], [1.82, 8.015, 15.235], [3.36, 9.943, 14.824], [7.128, 6.426, 19.275], [9.055, 9.567, 13.244], [6.01, 10.345, 15.444], [7.7, 5.526, 10.427], [2.247, 4.786, 10.686], [8.99, 6.118, 16.232], [5.04, 9.996, 13.115], [8.73, 3.67, 15.647], [6.761, 2.874, 13.931], [5.938, 8.086, 14.188], [1.677, 0.915, 13.855], [4.039, 6.14, 12.419]]}, "notes_on_the_results": {"known_limit": "Where our DFT code holds a lanthanide's 4f shell in the core, it uses pslibrary's PAW files with an added f projector. That projector was set by agreement with VASP, so a repeat in VASP isn't wholly independent. "}, "run_times": ["melt and quench of 2 cells with the learned potential PET-MAD, 64 runs (161 atoms): 2,069 to 5,123 s each on 4 vCPUs (AMD EPYC, Intel Xeon).", "r²SCAN relaxation in our DFT code, 127 runs (161 atoms): 134 to 1,292 s each on 16 vCPUs (AMD EPYC, Intel Xeon).", "HSE06 single point in our DFT code, 4 runs (161 atoms): 418 to 782 s each on 16 vCPUs (AMD EPYC, Intel Xeon)."]}